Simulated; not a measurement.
{"formula": "Sc6PdBi2", "space_group": "P-62m", "property": "plasma frequency and Fermi velocity", "method": {"name": "r²SCAN", "program": "The DFT code and BoltzTraP2 26.3.1", "known_error": "In our tests on 28 metals, its plasma frequencies missed the measured ones by 13% in the median and were mostly too high, most of all in the magnets Fe and FeSn, at 1.7 and 2.6 times the measured."}, "notes": ["BoltzTraP2 interpolated the bands from 108 irreducible k-points. The sums over the Fermi surface are at 300 K, without spin–orbit coupling. The plasma frequency is Drude's, unscreened. All electrons are taken to have one mean free path λ, which isn't calculated. Correlations that make electrons heavier are left out.", "These are the figures of the magnetic order that is given, and can change much with that order.", "The remaining notes are on the crystal's structure and ground state.", "r²SCAN can give a metal moments that are too large, or that the real one lacks, and can choose the wrong order."], "structure": {"cell": {"a": 7.859, "c": 3.956}, "sites": [["Sc", "3f", 0.3966, 0, 0], ["Sc", "3g", 0.7605, 0, 0.5], ["Pd", "1a", 0, 0, 0], ["Bi", "2d", "1/3", "2/3", 0.5]], "relaxed_in": "r²SCAN", "starting_structure": "a calculated one from the Alexandria database"}, "values": {"plasma_frequency_eV": 2.19, "rms_fermi_velocity_1e5_m_per_s": 2.48, "resistivity_times_mean_free_path_1e-16_ohm_m2": 26.7, "lowest_plasma_frequency_eV": 1.49, "highest_plasma_frequency_eV": 3.16, "resistivity_times_mean_free_path_along_best_axis_1e-16_ohm_m2": 13.6, "resistivity_times_mean_free_path_along_worst_axis_1e-16_ohm_m2": 51.8, "spin_polarisation_of_current_percent": 57}, "ground_state": {"method": "r²SCAN", "program": "dft", "energy_above_hull_meV_per_atom": 23, "magnetic_order": "ferromagnetic"}, "notes_on_the_results": {"notes": ["The plasma frequency is 1.49 eV in the ab plane and 3.16 along c, with a root mean square of 2.19.", "The resistivity times λ is 51.8 × 10⁻¹⁶ Ω m² in the ab plane and 13.6 along c, with a harmonic mean of 26.7.", "The mean plasma frequency is 1.94 eV for the majority spin and 1.02 eV for the minority spin, which add in squares. In these sums the two spins have 0.46 and 0.24 states per eV and atom, with root-mean-square velocities of 2.71 and 1.97 × 10⁵ m/s. With one relaxation time, the current's spin polarisation is 57%, in favour of the majority spin."]}, "run_times": {"this_property": ["r²SCAN single point with band energies, 3 runs (9 atoms, 624 k-points, spin-polarised): from 32 s (bands at 49 k-points) to 41 s (bands at 320 k-points) on 16 vCPUs (AMD EPYC), summing to 1.8 min.", "BoltzTraP2, band interpolation and Boltzmann transport, 2 runs (9 atoms, 14 bands): 5 s (49 irreducible k-points) and 5 s (108 irreducible k-points) on 4 vCPUs (AMD EPYC).", "Together these used 29 vCPU-minutes."]}}